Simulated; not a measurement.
{"formula": "FeSbO2F2", "space_group": "C2/c", "property": "electronic permittivity and Born charges", "method": {"name": "HSE06 perturbation theory, with the ions held, on the structure from r²SCAN+U (U = 2.5 eV on Fe), in its magnetic order", "program": "dft", "known_error": "In our tests of HSE06 on 15 magnetic insulators, beside four in which it gave no value or didn't finish, the electronic permittivity was typically 6% from the measured one, and no crystal's mean error was much over 10%, except in two compounds of Eu, whose values were 20 and 51% too high."}, "notes": ["The indices and the reflectance, at normal incidence, hold well below the gap and above the vibrations, and the polarisability is by Clausius and Mossotti's relation. A single permittivity is a mean over directions, and the single index and the reflectance follow from the mean electronic permittivity. The principal indices are listed lowest first, and the birefringence is their spread.", "Tensors have x along a and y in the plane of a and b, and a Born tensor is that of the atom at its site's listed position, with a row for each direction of the field.", "The structure's stability wasn't tested in HSE06.", "The values leave out spin–orbit coupling.", "The remaining notes are on the crystal's structure and ground state.", "In our tests on oxides, the gap in r²SCAN with a U missed measured ones by 0.5 eV on average, and was about as often too wide as too narrow.", "r²SCAN+U can choose the wrong magnetic order, or give one to a crystal that really has none."], "structure": {"cell": {"a": 11.917, "b": 4.989, "c": 5.512, "beta": 103.85}, "sites": [["Fe", "4c", 0.25, 0.25, 0], ["Sb", "4e", 0, 0.1836, 0.25], ["O", "8f", 0.0979, 0.0886, 0.9705], ["F", "8f", 0.1975, 0.4507, 0.6809]], "relaxed_in": "r²SCAN+U (U = 2.5 eV on Fe)", "starting_structure": "a measured one from the Crystallography Open Database"}, "values": {"electronic_permittivity": 4.18, "refractive_index": 2.05, "principal_refractive_indices": [1.889, 1.998, 2.234], "birefringence": 0.345, "reflectance_below_the_gap": 0.118, "electronic_polarisability_Å3_per_formula_unit": 9.78, "electronic_permittivity_tensor": [[4.9, 0, -0.28], [0, 3.57, 0], [-0.28, 0, 4.08]], "born_charges_e": [{"site": "Fe", "mean": 4.22, "tensor": [[5.37, 0.85, 0.01], [0.69, 3.79, -0.31], [-0.06, 0.05, 3.5]]}, {"site": "Sb", "mean": 3.74, "tensor": [[3.84, 0, -0.76], [0, 2.85, 0], [-0.71, 0, 4.52]]}, {"site": "O", "mean": -2.52, "tensor": [[-3.37, -0.83, 0.31], [-0.83, -1.8, -0.48], [0.31, -1.22, -2.4]]}, {"site": "F", "mean": -1.46, "tensor": [[-1.23, -0.16, 0.06], [-0.13, -1.52, 0.61], [0.07, 0.72, -1.61]]}]}, "ground_state": {"method": "r²SCAN+U", "program": "dft", "energy_above_hull_meV_per_atom": 0, "magnetic_order": "antiferromagnetic"}, "run_times": {"this_property": ["HSE06 single point (24 atoms, 18 k-points, spin-polarised): 2.3 min on 16 vCPUs (AMD EPYC).", "HSE06 DFPT permittivity and Born charges with their ground state, 2 runs (24 atoms, spin-polarised): 20 min (18 k-points) and 80 min (60 k-points) on 32 vCPUs (AMD EPYC).", "PBEsol+U single point (24 atoms, 32 k-points, spin-polarised): 50 s on 4 vCPUs (Intel Xeon).", "PBEsol+U single point (24 atoms, 140 k-points, spin-polarised): 19 s on 16 vCPUs (AMD EPYC).", "PBEsol+U single point with band energies, 2 runs (24 atoms, 140 k-points, spin-polarised): 17 s (bands at 14 k-points) and 29 s (bands at 94 k-points) on 16 vCPUs (AMD EPYC).", "Together these used 55 vCPU-hours."]}}